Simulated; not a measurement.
{"formula": "CoSb2O3Cl2", "space_group": "P-1", "property": "band gap", "method": {"name": "HSE06, without phonons or spin–orbit coupling, but for the values that name the coupling", "program": "dft", "known_error": "In our tests on 44 magnetic insulators of 3d metals, HSE06 missed the measured gap, mostly an edge of absorption, by 0.7 eV on average, and was usually too wide."}, "notes": ["Whether the gap is direct is judged in the zone of the magnetic cell, which is twice as large as the crystal's primitive cell and folds its bands.", "Excitations within a partly filled d shell can absorb light far below this gap.", "That is with the moments along c, and is only an estimate, since a magnet's band edges may be other states in the two methods.", "The remaining notes are on the crystal's structure and ground state.", "r²SCAN+U+rVV10 can choose the wrong magnetic order, or give one to a crystal that really has none."], "values": {"band_gap_eV": 3.8, "gap_type": "indirect", "least_direct_gap_eV": 3.83, "band_gap_with_spin_orbit_eV": 3.77, "sizes_of_the_largest_moments_within_atomic_spheres_μB": {"Co": 2.57}}, "structure": {"cell": {"a": 5.261, "b": 7.364, "c": 7.969, "alpha": 90.9, "beta": 81.94, "gamma": 79.44}, "sites": [["Co", "2i", 0.0201, 0.4836, 0.2885], ["Sb", "2i", 0.3931, 0.7138, 0.9829], ["Sb", "2i", 0.4278, 0.7237, 0.5367], ["O", "2i", 0.2649, 0.4912, 0.4718], ["O", "2i", 0.2733, 0.6517, 0.7662], ["O", "2i", 0.2823, 0.4831, 0.081], ["Cl", "2i", 0.1556, 0.2035, 0.7629], ["Cl", "2i", 0.2564, 0.1371, 0.285]], "relaxed_in": "r²SCAN+U+rVV10 (U = 2.3 eV on Co)", "starting_structure": "a calculated one from the Open Quantum Materials Database"}, "ground_state": {"method": "r²SCAN+U+rVV10", "program": "dft", "energy_above_hull_meV_per_atom": 0, "band_gap_eV": 3.15, "band_gap_with_spin_orbit_eV": 3.12, "magnetic_order": "antiferromagnetic"}, "notes_on_the_results": {"notes": ["The gap with spin–orbit coupling is HSE06's, less the 0.03 eV that the coupling takes from the gap in r²SCAN+U+rVV10 on this structure."]}, "run_times": {"this_property": ["HSE06 single point with band energies (32 atoms, 12 k-points, bands at 8 k-points, spin-polarised): 89 s on 32 vCPUs (Intel Xeon)."]}}